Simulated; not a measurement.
{"formula": "AgF", "space_group": "P-6m2", "property": "effective masses", "method": {"name": "r²SCAN without spin–orbit coupling or phonons, as the bare bands' conductivity masses, averaged over each edge's carriers at 300 K", "program": "The DFT code and BoltzTraP2 26.3.1"}, "notes": ["A carrier's mass is the harmonic mean over directions.", "The distance to the next band is the least at one k-point, among the states within 0.1 eV of the edge.", "The remaining notes are on the crystal's structure and ground state.", "r²SCAN puts Cu's and Ag's filled d levels too high, so such a compound's gap is typically 1 to 2 eV too narrow, and can close."], "caution": "Some of these results are doubtful; see the notes after them.", "values": {"electron_mass_mₑ": 0.4, "electron_masses_by_direction_mₑ": {"in the ab plane": 0.4, "along c": 0.39}, "electron_density_of_states_mass_mₑ": 0.39, "effective_density_of_conduction_states_at_300_K_per_cm3": 6.1e+18, "conduction_bottom_at": "Γ", "distance_to_the_next_conduction_band_eV": "over 5", "hole_mass_mₑ": 2.8, "hole_masses_by_direction_mₑ": {"in the ab plane": 4.9, "along c": 1.5}, "hole_density_of_states_mass_mₑ": 7.5, "effective_density_of_valence_states_at_300_K_per_cm3": 5.1e+20, "valence_top_at": "K", "distance_to_the_next_valence_band_eV": 0.37}, "structure": {"cell": {"a": 3.14, "c": 3.323}, "sites": [["Ag", "1a", 0, 0, 0], ["F", "1d", "1/3", "2/3", 0.5]], "relaxed_in": "r²SCAN", "starting_structure": "a calculated one from the Open Quantum Materials Database"}, "ground_state": {"method": "r²SCAN", "program": "dft", "energy_above_hull_meV_per_atom": 15, "magnetic_order": "none"}, "notes_on_the_results": {"notes": ["Electrons, whose edge lies at Γ: 0.40 mₑ in the ab plane and 0.39 along c, with a harmonic mean of 0.40. Their density-of-states mass, with all bands and valleys, is 0.39 mₑ. At the edge's own wavevector, the next band lies 14.89 eV higher. Among the states within 0.1 eV of the edge, that vertical distance falls to about 13.98 eV.", "With spin–orbit coupling the valence top is at H, so the holes' masses may differ from these.", "The gap of these bands, 0.16 eV, is well under HSE06's with spin–orbit coupling, 1.34, so their edges may be other states than the real ones, or have other shapes.", "The remaining notes are on the crystal's structure and ground state.", "The crystal lies 15 meV per atom above another structure of this formula, one from our own calculations in space group P6_3/mmc."], "on_the_method": {"known_error": "These bands' gap is far from HSE06's, which our tests don't cover, and a light band's mass can then be off by a factor of two or more."}}, "run_times": {"this_property": ["r²SCAN single point with band energies, 5 runs (2 atoms, 10×10×10 k-mesh): from 3 s (bands at 56 k-points) to 5 s (bands at 320 k-points) on 4 vCPUs (AMD EPYC), summing to 19 s.", "BoltzTraP2, band interpolation and Boltzmann transport (2 atoms, 3 bands, 418 irreducible k-points): 18 s on 4 vCPUs (AMD EPYC).", "Together these used 2.5 vCPU-minutes."]}}